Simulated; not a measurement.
{"formula": "NaInCl3", "space_group": "R3", "property": "band gap", "method": {"name": "HSE06, without phonons or spin–orbit coupling, but for the values that name the coupling", "program": "dft", "known_error": "In our tests on 31 oxides and halides of Zn, Cd, Ga, In, Ge, Sn or Sb, HSE06's gap was nearly always narrower than the measured one, by 0.55 eV on average."}, "notes": ["HSE06's band edges were sought on its k-mesh, at points where the ground state's bands lie at or near their edges, and where its own levels pointed to a narrower gap. So a place that symmetry doesn't fix is usually taken from those bands, and is only rough.", "Coordinates of k are in the reciprocal axes of the conventional cell."], "values": {"band_gap_eV": 3.43, "gap_type": "indirect", "valence_top_at": "near k = (0, 0.35, 1.38)", "conduction_bottom_at": "zone-boundary point k = (0.5, 0, 0.5)", "least_direct_gap_eV": 3.57, "least_direct_gap_at": "zone-boundary point k = (0, 0, 1.5)", "band_gap_with_spin_orbit_eV": 3.43}, "structure": {"cell": {"a": 6.952, "c": 19.137}, "sites": [["Na", "3a", 0, 0, 0], ["Na", "3a", 0, 0, 0.4796], ["In", "3a", 0, 0, 0.1949], ["In", "3a", 0, 0, 0.6719], ["Cl", "9b", -0.0014, 0.3052, 0.7424], ["Cl", "9b", 0.0491, 0.7414, 0.5879]], "relaxed_in": "r²SCAN+rVV10", "starting_structure": "a calculated one from the Alexandria database"}, "ground_state": {"method": "r²SCAN+rVV10", "program": "dft", "energy_above_hull_meV_per_atom": 32, "band_gap_eV": 2.83, "magnetic_order": "none"}, "notes_on_the_results": {"notes": ["Spin–orbit coupling doesn't change the gap in r²SCAN on this structure, and so is taken not to change HSE06's."]}, "run_times": {"this_property": ["HSE06 single point with band energies (10 atoms, 50 k-points, bands at 3 k-points): 23 s on 16 vCPUs (AMD EPYC).", "r²SCAN single point, 2 runs (10 atoms): 7 s (50 k-points) and 12 s (162 k-points) on 4 vCPUs.", "r²SCAN single point with band energies, 2 runs (10 atoms, 50 k-points): 9 s (bands at 33 k-points) and 18 s (bands at 42 k-points) on 4 vCPUs (AMD EPYC).", "r²SCAN+SOC single point with band energies (10 atoms, 50 k-points, with a search for the band edges over many further k-points): 19 s on 16 vCPUs (AMD EPYC).", "Together these used 14 vCPU-minutes.", "Of these, the runs added for a study of the band edges with spin–orbit coupling (methods run: r²SCAN, r²SCAN+SOC) used 8.1 vCPU-minutes.", "A calculation may also rest on runs that weren't added for it."]}}